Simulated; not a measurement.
{"subject": "Diffusion of one Pd adatom on bare C54-TiSi₂(001)", "series": ["Adatoms on bare C54-TiSi₂(001), in which the adatom changes", "Pd adatoms on bare faces of compounds and semiconductors, in which the substrate changes"], "substrate": "The cell has Ti₃₂Si₆₄ and one adatom, in 12.55 × 12.62 Å at 98°, and is 22.0 Å high. The slab was cut from the bulk crystal, with 4 atomic layers. The lowest 2 are held at the bulk's places. Its lattice constants are r²SCAN+rVV10's. This four-layer slab takes a slight (2×1) distortion, which is calculated and not a measured one. This clean face is only metastable. The clean slab was relaxed in each semilocal method, also from one random shake, which found nothing lower by over 0.02 eV.", "method": {"r²SCAN+rVV10": "Plane-wave PAW in the DFT code, with a cutoff of 450 eV (the middle of a smooth one), 3 × 3 k-points centred on Γ, Gaussian smearing of 0.15 eV extrapolated to zero, and a dipole correction. Sites and saddles were run without spin, unless a test of each found a lower magnetic state. Each site and saddle is converged to 0.03 eV/Å on DFT's own forces, and each saddle's DFT curvature along its path is negative or nearly zero, unless a doubt says otherwise. Forces had an SCF tolerance of 1e-6 eV an atom, which is looser than the default. Each energy had the default, and the program's search for lower electronic states.", "rev-vdW-DF2": "Converged in the same way in the same cell, with a cutoff of 420 eV. r²SCAN+rVV10's points didn't give its barriers, so it had a search of its own, from those paths.", "RPBE": "Converged in the same way in the same cell, with a cutoff of 420 eV. r²SCAN+rVV10's points didn't give its barriers, so it had a search of its own, from those paths.", "search": "The learned potential PET-MAD-S v1.6.0, corrected to this case's 74 r²SCAN+rVV10 points, proposed the structures. From 14 unlike places it found 8 sites and traced 18 paths between sites. Exchange with the surface's atoms isn't covered. Every energy here is DFT's, but which sites a saddle joins, and the stability of each point in other directions, rest on that corrected potential.", "left_out": "The energies have no zero-point or thermal part, and no spin–orbit coupling. The cell is neutral, and the surface has no defects but those named."}, "known_errors": ["Against 87 measured barriers on flat faces, mostly of metals, r²SCAN+rVV10's median error is 26% (0.08 eV), more often too high than too low, which misses our mark of 20%. Between cases that share an adatom or a substrate and differ by over 0.1 eV, it has the right order in 169 of 186 pairs, with a mean error of 47% of the mean difference. The measurements have errors too, and those of different laboratories sometimes differ severalfold. Only 9 of them aren't on metals (Ge(001), Si(001), TiO2(110), graphene), and there the median error is 31% (0.09 eV), or 26% in PBEsol.", "Against 26 measured adsorption energies of metal atoms, nearly all on metals, r²SCAN+rVV10's median error is 26% (0.53 eV; always guessing the measured median gives 15%), and it binds too strongly in 21. That misses our mark of 10%.", "A harder search from other starts, begun on another potential, was made for 19 random cases of this sort (4 slower ones, on the less symmetric faces above all, had not ended, and may do worse). It changed 1 of 18 barriers by over 0.03 eV (+0.12 eV), and 3 more had a value in only one of the searches. Rearranged structures are only met by chance, and it met one over 0.1 eV below the usual search's lowest in 4 of those cases. In one its lowest site was 0.1 eV (3%) lower.", "Thicker or wider slabs of this sort weren't tried with an adatom."], "meanings": "An adsorption energy is from the clean slab and the free atom, and is negative where the atom binds. A barrier for hopping is the highest saddle on the lowest route that was found from the adatom's lowest site to a copy of it, less that site's energy. A structure counts as rearranged, and not as a site, if an atom of the slab has left its place, or if the adatom lies over 2 Å below where it would touch the slab from above (by covalent radii).", "doubts": ["Some of these results are doubtful; see the notes after them."], "energies_eV": {"barrier for hopping, in the easiest direction": {"r²SCAN+rVV10": 0.63, "rev-vdW-DF2": 0.535, "RPBE": 0.512}, "barrier for hopping, in any other direction": {"r²SCAN+rVV10": 0.765, "rev-vdW-DF2": 0.6, "RPBE": 0.647}, "adsorption energy": {"r²SCAN+rVV10": -5.014, "rev-vdW-DF2": -4.644, "RPBE": -3.872}, "adsorption energy in the rearranged structure": {"r²SCAN+rVV10": -6.088}}, "agreement_between_methods": ["The barrier for hopping spans 0.118 eV among these 3 methods, or 21% of their mean size.", "The adsorption energy spans 1.142 eV among these 3 methods, or 25% of their mean size.", "They agree on the sign of each energy that more than one of them gives."], "routes_in_r²SCAN+rVV10": {"barrier for hopping, in the easiest direction": "On the corrected potential the route has 2 moves, of 2.4 and 2.4 Å, and advances by (-3.6, 3.1) Å.", "barrier for hopping, in any other direction": "On the corrected potential the route has 6 moves, of 2.4, 0.2, 2.3, 2.3, 0.2 and 2.4 Å, and advances by (-5.4, -6.2) Å. A move of under 0.3 Å is the surface's own rearrangement, such as a dimer's flip."}, "sites_and_saddles_in_r²SCAN+rVV10": {"lowest site": {"nearest_neighbours_A": "2 Si at 2.30, 2 Ti at 2.85", "height_over_the_clean_slab's_outermost_atom_A": 1.6, "most_displaced_atom_of_the_slab": "Si, by 0.36 Å", "adatom's_Bader_charge_e": -0.99, "adatom's_Hirshfeld_moment_muB": 0.0, "change_in_the_work_function_eV": -0.03, "atoms_around_the_adatom_A": "Pd 0.00 0.00 0.00; Si -1.69 0.49 -1.48; Si 1.69 -0.49 -1.48; Ti -0.48 -2.25 -1.69; Ti 0.48 2.25 -1.69; Si -3.19 -1.61 -1.68; Si 3.19 1.61 -1.68; Si -0.95 -0.98 -3.78; Si 0.95 0.98 -3.78; Si 2.36 -2.83 -1.62; Si -2.36 2.83 -1.62"}, "saddle of the hop in the easiest direction": {"energy_over_the_lowest_site_eV": 0.63, "nearest_neighbours_A": "1 Si at 2.25, 1 Ti at 2.52", "height_over_the_clean_slab's_outermost_atom_A": 1.65, "most_displaced_atom_of_the_slab": "Si, by 0.40 Å", "adatom's_Bader_charge_e": -0.81, "adatom's_Hirshfeld_moment_muB": 0.0, "change_in_the_work_function_eV": -0.01, "adatom's_rough_share_of_the_motion_along_the_path": 0.82, "atoms_around_the_adatom_A": "Pd 0.00 0.00 0.00; Si 0.87 1.03 -1.80; Ti -1.35 -1.22 -1.75; Si 1.35 -1.56 -1.47; Si -2.11 1.53 -1.54; Ti -0.18 3.45 -1.74; Ti 3.46 0.31 -1.75; Ti 1.08 -0.44 -3.83; Si -0.34 -3.60 -1.75; Si -1.66 0.15 -3.82; Si 2.62 2.80 -1.70"}, "saddle of the hop in another direction": {"energy_over_the_lowest_site_eV": 0.765, "nearest_neighbours_A": "1 Si at 2.24, 1 Ti at 2.48", "height_over_the_clean_slab's_outermost_atom_A": 1.62, "most_displaced_atom_of_the_slab": "Si, by 0.49 Å", "adatom's_Bader_charge_e": -0.78, "adatom's_Hirshfeld_moment_muB": 0.0, "change_in_the_work_function_eV": 0.04, "adatom's_rough_share_of_the_motion_along_the_path": 0.85, "atoms_around_the_adatom_A": "Pd 0.00 0.00 0.00; Si -1.35 0.24 -1.77; Ti 1.80 -0.23 -1.70; Si 0.02 -2.21 -1.44; Si 0.82 2.45 -1.50; Ti -2.76 -2.01 -1.68; Ti -1.93 2.82 -1.69; Ti -0.54 -1.11 -3.79; Si 2.44 -2.74 -1.73; Si 1.20 1.03 -3.79; Si -3.76 0.42 -1.65"}, "other site 1": {"energy_over_the_lowest_site_eV": 0.316, "nearest_neighbours_A": "2 Si at 2.31, 1 Ti at 2.86, 1 Ti at 3.05", "height_over_the_clean_slab's_outermost_atom_A": 1.7, "most_displaced_atom_of_the_slab": "Si, by 0.28 Å", "adatom's_Bader_charge_e": -0.99, "adatom's_Hirshfeld_moment_muB": 0.02, "cell's_moment_muB": 1.5, "change_in_the_work_function_eV": -0.04, "atoms_around_the_adatom_A": "Pd 0.00 0.00 0.00; Si -0.40 1.47 -1.74; Si 0.63 -1.39 -1.74; Ti -2.16 -0.70 -1.75; Ti 2.37 0.76 -1.77; Ti 0.11 0.03 -3.84; Si -1.31 -3.15 -1.78; Si 1.52 3.22 -1.77; Si -3.02 1.98 -1.71; Si 3.22 -1.90 -1.71"}, "rearranged structure": {"energy_over_the_lowest_site_eV": -1.074, "nearest_neighbours_A": "1 Si at 2.33, 1 Si at 2.37, 1 Si at 2.43, 1 Ti at 2.91, 1 Ti at 2.98", "height_over_the_clean_slab's_outermost_atom_A": 0.49, "most_displaced_atom_of_the_slab": "Ti, by 1.91 Å, with its neighbours 3 Si at 2.55, 1 Si at 2.62, 1 Si at 2.63, 1 Ti at 2.80, 1 Si at 3.04, 1 Ti at 3.09 Å", "adatom's_Bader_charge_e": -0.78, "adatom's_Hirshfeld_moment_muB": 0.0, "change_in_the_work_function_eV": 0.4, "atoms_around_the_adatom_A": "Pd 0.00 0.00 0.00; Si 2.18 -0.47 -0.66; Si -0.95 2.10 -0.55; Si -0.69 -2.28 -0.50; Ti 0.78 0.74 -2.70; Ti 1.52 2.49 -0.62; Si -1.02 -1.22 -2.63; Ti -3.21 0.92 -0.55; Si -1.90 1.16 -2.73; Si 1.63 -1.80 -2.69; Ti 1.98 -3.16 -0.58; Si -3.17 -2.12 -0.60"}}, "in_the_other_searches": {"rev-vdW-DF2": {"lowest site": {"nearest_neighbours_A": "2 Si at 2.31, 1 Ti at 2.86, 1 Ti at 2.87", "size_of_the_adatom's_moment_muB": 0.0}, "saddle of the easiest hop": {"nearest_neighbours_A": "1 Si at 2.27, 1 Ti at 2.52", "size_of_the_adatom's_moment_muB": 0.0}}, "RPBE": {"lowest site": {"nearest_neighbours_A": "2 Si at 2.33, 1 Ti at 2.90, 1 Ti at 2.91", "size_of_the_adatom's_moment_muB": 0.0}, "saddle of the easiest hop": {"nearest_neighbours_A": "1 Si at 2.29, 1 Ti at 2.56", "size_of_the_adatom's_moment_muB": 0.0}}}, "clean_surface": {"work_function_eV": {"r²SCAN+rVV10": 3.84, "rev-vdW-DF2": 4.03, "RPBE": 3.66}, "top_layer's_d_band_centre_from_the_Fermi_level_eV": {"r²SCAN+rVV10": {"Ti": 1.0}}}, "free_atom": {"moment_muB": {"r²SCAN+rVV10": 0.0, "rev-vdW-DF2": 0.0, "RPBE": 0.0}}, "notes_on_the_results": {"doubts": ["rev-vdW-DF2 converged on a lower saddle than the one given, which the search's last paths don't include, so it may have missed a lower route.", "rev-vdW-DF2 converged on a lower minimum than the one given, which the search's last paths don't include, so it may have missed a lower site.", "RPBE converged on a lower minimum than the one given, which the search's last paths don't include, so it may have missed a lower site.", "The search met a structure in which the atom has gone beneath the surface, or displaced or reacted with its atoms, and which is 1.07 eV lower in r²SCAN+rVV10, 0.69 eV lower in rev-vdW-DF2 and 0.57 eV lower in RPBE. So any barriers are those of a metastable adatom, and the barrier to that structure, which wasn't calculated, may be lower.", "In rev-vdW-DF2 and RPBE a path between sites that is lower than the hop leads down into a rearranged structure, on the corrected potential. It wasn't counted as a hop, so the atom may well sink or react before it hops, and no rates are given.", "The separate search in RPBE gave a lower barrier for hopping in the easiest direction. Its saddle isn't quite r²SCAN+rVV10's, so the difference may be a missed path's, and not the functional's.", "The separate search in rev-vdW-DF2 and RPBE gave a lower barrier for hopping in any other direction. Its saddle isn't quite r²SCAN+rVV10's, so the difference may be a missed path's, and not the functional's."]}, "run_times": ["r²SCAN+rVV10 relaxation of a clean slab (96 atoms): 609 s on 16 vCPUs (AMD EPYC).", "search for sites and paths on the learned potential PET-MAD-S v1.6.0 (97 atoms): 551 s on 8 vCPUs (AMD EPYC).", "r²SCAN+rVV10 single points that steer the search in the DFT code, 15 runs (97 atoms): 12 to 33 s each on one H100.", "search for sites and paths on the learned potential PET-MAD-S v1.6.0, corrected to the DFT points so far, 13 runs (97 atoms): 252 to 7,866 s each on 8 vCPUs (AMD EPYC, Intel Xeon).", "r²SCAN+rVV10 points that settle a minimum, and its search for lower states, in the DFT code, 3 runs (97 atoms): 53 to 106 s each on one H100.", "r²SCAN+rVV10 points that settle a saddle, and its search for lower states, in the DFT code, 6 runs (97 atoms): 58 to 70 s each on one H100.", "search for sites and paths on the learned potential PET-MAD-S v1.6.0, corrected to the DFT points so far, 5 runs (97 atoms): 382 to 1,568 s each on 16 vCPUs (AMD EPYC, Intel Xeon).", "r²SCAN+rVV10 single point of a clean slab, with the search for lower states, in the DFT code (96 atoms): 622 s on 16 vCPUs (AMD EPYC).", "r²SCAN+rVV10 states of a free atom in the DFT code (1 atoms): 108 s on 8 vCPUs (AMD EPYC).", "r²SCAN+rVV10 single points for the adatom's vibrations in the DFT code, 3 runs (97 atoms): 21 to 25 s each on one H100.", "rev-vdW-DF2 relaxation of a clean slab, 2 runs (96 atoms): 63 to 347 s each on 16 vCPUs (AMD EPYC).", "rev-vdW-DF2 single point of a clean slab, with the search for lower states, in the DFT code (96 atoms): 359 s on 16 vCPUs (AMD EPYC).", "rev-vdW-DF2 states of a free atom in the DFT code (1 atoms): 28 s on 8 vCPUs (AMD EPYC).", "rev-vdW-DF2 points that settle a minimum, and its search for lower states, in the DFT code, 5 runs (97 atoms): 34 to 55 s each on one H100.", "rev-vdW-DF2 points that settle a saddle, and its search for lower states, in the DFT code, 5 runs (97 atoms): 48 to 136 s each on one H100.", "rev-vdW-DF2 single points that steer the search in the DFT code, 9 runs (97 atoms): 12 to 35 s each on one H100.", "RPBE relaxation of a clean slab, 2 runs (96 atoms): 68 to 355 s each on 16 vCPUs (AMD EPYC).", "RPBE single point of a clean slab, with the search for lower states, in the DFT code (96 atoms): 402 s on 16 vCPUs (AMD EPYC).", "RPBE states of a free atom in the DFT code (1 atoms): 18 s on 8 vCPUs (AMD EPYC).", "RPBE points that settle a minimum, and its search for lower states, in the DFT code, 7 runs (97 atoms): 40 to 75 s each on one H100.", "RPBE points that settle a saddle, and its search for lower states, in the DFT code, 10 runs (97 atoms): 39 to 78 s each on one H100.", "RPBE single points that steer the search in the DFT code, 12 runs (97 atoms): 10 to 25 s each on one H100."]}